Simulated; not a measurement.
{"formula": "CaIrO3", "space_group": "Cmcm", "property": "the elastic constants, and the bulk, shear and Young's moduli, in a hybrid", "method": {"name": "small strains in a hybrid, starting from the crystal as relaxed in B3LYP", "program": "dft", "run_in": "B3LYP", "in_general": "The crystal is strained slightly along each independent direction, in the hybrid that relaxed it and its own magnetic order. Each cell's atoms are relaxed on a coarse k-mesh, and r²SCAN's change of stress on a fine one corrects for that, except in a magnetic or correlated insulator, or where a strain nearly closes r²SCAN's gap. The moduli are Hill's means at 0 K. The DFT code relaxes the crystal and each strained cell's atoms, and gives the stresses. Our own scripts combine them and fit the constants."}, "caution": "Some of these results are doubtful; see the notes after them.", "values": {"bulk_modulus_in_GPa": null, "shear_modulus_in_GPa": null, "Young's_modulus_in_GPa": null}, "structure": {"cell": {"a": 3.196, "b": 9.974, "c": 7.299}, "sites": [["Ca", "4c", 0, 0.2498, 0.25], ["Ir", "4a", 0, 0, 0], ["O", "4c", 0, 0.9215, 0.25], ["O", "8f", 0, 0.3756, 0.5491]], "relaxed_in": "B3LYP", "starting_structure": "a measured one from the Crystallography Open Database"}, "notes_on_the_results": {"notes": ["There are no reliable elastic constants in B3LYP. A strained cell lies 1.0 meV per atom lower than it would if its stress were linear in the strain, so the stresses give no reliable elastic constants. That can happen where a strain lets an open shell's orbitals or spins settle into another state, or where the crystal is near an instability.", "A linear fit to the stresses all the same gives, in GPa, C₁₁ = 403, C₁₂ = 91.9, C₁₃ = 65.5, C₂₂ = 236, C₂₃ = 112, C₃₃ = 339, C₄₄ = 63.2, C₅₅ = 50.0, C₆₆ = −11.2 (atoms relaxed under strains of about 1%, x along a and y in the plane of a and b, averaged over magnetic domains). By those the crystal would be mechanically unstable. These numbers may be far off, and don't count as results."]}, "run_times": {"this_calculation": ["B3LYP relaxation in a fixed cell for the elastic constants, 9 runs (20 atoms, 48 k-points, spin-polarised): from 2.1 min (7 steps) to 6.0 min (12 steps) on 16 vCPUs, summing to 31 min."]}}